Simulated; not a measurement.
{"formula": "BaIr2Al5", "space_group": "Immm", "property": "Mössbauer parameters", "of": {"nucleus": "193Ir"}, "method": {"name": "r²SCAN", "program": "dft", "known_error": "These runs use's own PAW data, which differ from the ground state's."}, "notes": ["Spin–orbit coupling is left out, which can move the gradients at and beside Ir. In our tests it moved some heavy elements' by next to nothing, and Bi's in Bi₂Se₃ by over half."], "values": {"sites": {"Ir": {"isomer_shift_mm_per_s": 1.23, "quadrupole_splitting_mm_per_s": 1.02, "Vzz_1e21_V_per_m2": 6.57, "asymmetry": 0.21, "Vzz_axis": "along c (towards a neighbouring Al)"}}}, "structure": {"cell": {"a": 4.247, "b": 7.249, "c": 10.876}, "sites": [["Ba", "2a", 0, 0, 0], ["Ir", "4j", 0.5, 0, 0.2851], ["Al", "2d", 0.5, 0, 0.5], ["Al", "8l", 0, 0.1871, 0.3147]], "relaxed_in": "r²SCAN", "starting_structure": "a calculated one from the Alexandria database"}, "ground_state": {"method": "r²SCAN", "program": "dft", "energy_above_hull_meV_per_atom": 0, "magnetic_order": "none"}, "notes_on_the_results": {"notes": ["The parameters are for atoms at rest. Velocities are for the γ ray of 73 keV. The splitting has the sign of eQVzz, for the ground level's tabulated quadrupole moment Q of +751 mb (Stone, IAEA, INDC(NDS)-0833, 2021).", "By Löwdin's projections in the DFT code, Ir's d orbitals hold 8.24 electrons, and dxy + dx²−y² − (dxz + dyz)/2 − dz² is +0.02, with z along the axis of Vzz. These counts move charge from anions to cations, so they compare only between sites with like neighbours, and to about 0.03 electron. A positive imbalance makes Vzz more positive, but uneven p orbitals, which aren't counted, often outweigh it.", "The isomer shift is against Ir metal, from the density at the nucleus by a straight line that is fitted to the measured shifts of 7 sites. So few sites make the known error itself unsure, and five of them are complex ions, which we calculated in salts of our own choice."]}, "run_times": {"this_property": ["r²SCAN single point with electric field gradients (8 atoms, 2,400 k-points): 50 s on 4 vCPUs (Intel Xeon).", "r²SCAN single point with electric field gradients on a coarser k-mesh as a check (8 atoms, 1,215 k-points): 44 s on 4 vCPUs (Intel Xeon).", "r²SCAN single point (8 atoms, 540 k-points): 18 s on 4 vCPUs (AMD EPYC).", "Together these used 7.5 vCPU-minutes."]}}